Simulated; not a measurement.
{"formula": "Rb2KSbCl6", "space_group": "P2_1/c", "property": "Bader charges", "method": {"name": "r²SCAN+rVV10, with Bader's analysis of the density", "program": "our DFT code", "known_error": "In our tests on over 100 crystals, our DFT code's and VASP's mean charges of an element differed by 0.01 e in the median, and by about 0.3 e at most, in perchlorates, where our DFT code's match a calculation with all the electrons."}, "notes": ["A Bader charge is not an oxidation state: in a salt it's usually smaller, and in an alloy it also counts how the atoms share the space.", "Our own script averages the atoms' charges, and gives any maximum of the density on a bond between two like atoms of a non-metal or metalloid to those atoms.", "The values leave out spin–orbit coupling.", "The remaining notes are on the crystal's structure and ground state.", "The gap of a halide in r²SCAN+rVV10 is typically 25 to 35% too narrow, by our tests.", "With spin–orbit coupling a gap in r²SCAN+rVV10 is usually too narrow, so it needn't be nearer the real one than the gap without."], "structure": {"cell": {"a": 7.371, "b": 8.017, "c": 13.143, "beta": 124.81}, "sites": [["Rb", "4e", 0.2811, 0.0815, 0.7506], ["K", "2a", 0, 0, 0], ["Sb", "2d", 0.5, 0, 0.5], ["Cl", "4e", 0.1588, 0.0325, 0.2662], ["Cl", "4e", 0.2517, 0.675, 0.0492], ["Cl", "4e", 0.3887, 0.2152, 0.056]], "relaxed_in": "r²SCAN+rVV10", "starting_structure": "a calculated one from the Alexandria database"}, "values": {"mean_charges_e": {"Rb": 0.87, "K": 0.85, "Sb": 1.71, "Cl": -0.72}, "mean_basin_volumes_Å3": {"Rb": 28.8, "K": 20.5, "Sb": 18.3, "Cl": 36.2}}, "ground_state": {"method": "r²SCAN+rVV10", "program": "our DFT code", "energy_above_hull_meV_per_atom": 15, "magnetic_order": "none"}, "run_times": {"this_property": ["Our DFT code, r²SCAN+rVV10 single point with Bader charges (20 atoms, 72 k-points): 19 s on 16 vCPUs (Intel Xeon)."]}}